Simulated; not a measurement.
{"formula": "Nb2CoAs", "space_group": "P2_1/m", "property": "relaxed structure and formation energy", "method": {"name": "r²SCAN", "program": "dft", "known_error": "On magnetic metals in our tests, it missed measured formation enthalpies by 0.08 eV per atom and volumes by 2% on average. Its competing phases and elements may have used any of our builds. Put on one zero, their energies agreed within 0.13 meV per atom in nine of ten, but about one magnetic run in fifty ended in another state."}, "notes": ["A learned potential took the relaxation's first steps, and DFT finished it. No distortion of lower symmetry was looked for, except any that an order of spins or orbitals brings, so the crystal may be unstable against one.", "The hull is built from a list of measured and predicted phases of these elements, in the same method. Most of those were relaxed by a learned potential and then loosely by DFT, which in a few left the potential's cell as it was.", "In our tests the cohesive energies of 22 transition metals missed by 0.4 eV per atom on average, and a compound carries its elements' errors in proportion.", "The states at the Fermi level are averaged over about 0.1 eV.", "A label such as Nb1 counts that element's sites, in the structure's order.", "The formation energy is relative to bcc Nb, ferromagnetic fcc Co (lower in r²SCAN than its usual form) and black As (not its usual form).", "Our list of phases has no other structure of this formula, so none was compared.", "r²SCAN puts the magnetic metals Cr, Fe and Co too low in energy beside many of their compounds, so one that has been made can seem unstable, most of all where that element is among its competing phases. In our tests, the formation energies of CoSb, Co₂P, Zr₂Co, HfCo₂, FeGe, FeSi and Cr₃Si lay about 0.1 to 0.2 eV per atom above measured ones, but those of Pt's alloys with Cr or Fe (CrPt₃, FePt, FePt₃ and Fe₃Pt) lay about as far below.", "A non-collinear magnetic order, of which none was calculated, may be lower.", "r²SCAN can give a metal moments that are too large, or that the real one lacks, and can choose the wrong order."], "caution": "Some of these results are doubtful; see the notes after them.", "structure": {"cell": {"a": 5.067, "b": 3.624, "c": 7.179, "beta": 110.29}, "sites": [["Nb", "2e", 0.2066, 0.25, 0.4193], ["Nb", "2e", 0.738, 0.25, 0.9356], ["Co", "2e", 0.1317, 0.25, 0.7946], ["As", "2e", 0.6298, 0.25, 0.288]], "relaxed_in": "r²SCAN", "before_relaxation": {"source": "a calculated one from the Alexandria database", "space_group": "P2_1/m", "cell": {"a": 5.086, "b": 3.645, "c": 7.214, "beta": 110.39}, "sites": [["Nb", "2e", 0.2129, 0.25, 0.422], ["Nb", "2e", 0.7356, 0.25, 0.9301], ["Co", "2e", 0.1387, 0.25, 0.8038], ["As", "2e", 0.6374, 0.25, 0.289]]}}, "values": {"formation_energy_eV_per_atom": -0.446, "energy_above_hull_meV_per_atom": 34, "cohesive_energy_eV_per_atom": 5.56, "band_gap_eV": 0.0, "states_at_fermi_level_per_eV_per_atom": 0.44, "unenhanced_sommerfeld_coefficient_mJ_per_K2_per_mol_of_atoms": 1.05, "density_g_per_cm3": 8.59, "volume_Å3_per_atom": 15.45, "magnetic_order": "antiferromagnetic", "kind_of_order_is_decided_in_this_method": false, "net_moment_μB_per_formula_unit": 0.0, "dimensions_of_bonding": 3, "is_polar": false, "nearest_neighbours_Å": {"Co–As": 2.36, "Nb–Co": 2.53}, "neighbours": {"Nb1": "3 Co (2 at 2.60 and 1 at 2.85 Å), 4 As (1 at 2.62, 2 at 2.68 and 1 at 2.74 Å) and 7 Nb at 3.22 to 3.46 Å", "Nb2": "4 Co (1 at 2.53, 2 at 2.57 and 1 at 2.88 Å), 3 As (2 at 2.69 and 1 at 2.77 Å) and 7 Nb at 3.08 to 3.46 Å", "Co": "2 As at 2.36 Å and 7 Nb at 2.53 to 2.88 Å", "As": "2 Co at 2.36 Å (100° apart) and 7 Nb at 2.62 to 2.77 Å"}, "shortest_distances_of_other_pairs_Å": {"Co–Co": 3.62}, "lowest_mixture_of_other_formulas": [{"formula": "Nb2As", "space_group": "Pnnm", "share_of_atoms": 0.75, "formation_energy_eV_per_atom": -0.64, "structure_is_by_analogy": true}, {"formula": "Co", "share_of_atoms": 0.25}], "energy_above_that_mixture_meV_per_atom": 34}, "notes_on_the_results": {"notes": ["Through its 4 As, Nb1 shares edges with 5 Nb, and corners with 14 Nb (Nb–As–Nb 74 to 152°). Through its 3 As, Nb2 shares edges with 3 Nb, and corners with 12 Nb (Nb–As–Nb 74 to 152°). That count leaves out Co.", "The magnetic order is undecided, since the lowest states are too close to rank with confidence.", "In its magnetic order, a distortion shifts atoms by up to 0.03 Å, which is averaged out in the structure that is given."]}, "run_times": {"relaxation_and_ground_state": ["The learned potential PET-OMat, first guess at the structure, which DFT may not use (8 atoms): 7 s on 4 vCPUs (AMD EPYC).", "r²SCAN single point, 2 runs (8 atoms): 13 s (80 k-points, spin-polarised) and 14 s (378 k-points, light settings) on 4 vCPUs (AMD EPYC).", "r²SCAN single point, 24 runs (spin-polarised): from 9 s (8 atoms, 378 k-points, light settings) to 2.2 min (32 atoms, 240 k-points) on 16 vCPUs (AMD EPYC), summing to 13 min.", "r²SCAN relaxation, 3 runs (spin-polarised): from 24 s (8 atoms, 324 k-points, 6 steps) to 1.8 min (32 atoms, 96 k-points, 5 steps) on 16 vCPUs (AMD EPYC), summing to 2.9 min.", "r²SCAN single point with band energies (32 atoms, 240 k-points, bands at 228 k-points, spin-polarised): 4.5 min on 16 vCPUs (AMD EPYC).", "Together these used 5.4 vCPU-hours."]}}